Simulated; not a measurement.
{"material": "amorphous Zn₇₀Sn₃₀ oxide", "family": "amorphous oxide semiconductors", "design": {"base": "Zn", "second": "Sn", "second_percent": 30, "third": null, "third_percent": 0, "fourth": null, "fourth_percent": 0}, "nominal_atomic_percent": {"O": 56.52, "Sn": 13.04, "Zn": 30.43}, "method": "One cell of this glass, which learned potentials quenched from the melt and DFT then relaxed. One cell's values scatter about the glass's. Springs kept the hot anions from pairing. So fast a quench leaves more disorder than a real glass has, and the composition may really crystallise or unmix. VASP then calculated the cells in r²SCAN+rVV10 at one k-point, without spin. A cell counts as relaxed if no force is over 0.15 eV/Å. A learned potential proposes how the ions follow a strain or a field, and directions in which it slides are pinned. That can leave one cell's modulus a fifth too high. The moduli are Voigt's averages, an upper bound. Neighbours are counted within 1.32 times the cation's usual distance to its three nearest anions, and their means are over the cations. The mean bond length averages each kind of bond's median. The formation energy is from the elements' crystals and molecules, whose runs had their own cutoff and k-meshes, with no correction. The electrons' responses are plain r²SCAN's. ε∞ is from our DFT code, by perturbation theory on a 3×3×3 mesh, with the cells as VASP had relaxed them. The ions' part of κ is VASP's, with Born charges from a finite field at one k-point. The spectrum is VASP's, of independent electrons on a 3×3×3 mesh, with the empty bands raised by HSE06's shift. Tauc's line is fitted where α is 30,000 to 200,000 per cm, and no gap is given where it ends well below the cells' lowest transitions. The index is at 633 nm, from our DFT code's ε∞, with that spectrum's dispersion.", "check_against_measurements": {"summary": "Against measurements on dense films and bulk glasses of oxides and oxynitrides, this method's mean error, and its root-mean-square error in a change, were: density 1% low and 5% (45 cases); Young's modulus 18% low and 21% (29 cases); index 1% high and 3% (34 cases); dielectric constant κ 3% low and 37% (76 cases); Tauc gap 13% low and 23% (31 cases, and 1 with no value). Over amorphous materials of all sorts, they were 1% high and 2% for 50 bond lengths, and 1% high and 13% for 53 coordination numbers. No formation energy or thermal conductivity was compared. Those cases had ε∞ from VASP's finite field at one k-point, so the index and κ with our DFT code's ε∞ haven't been compared with measurements.", "properties": {"density": {"bar": "met", "least_change_taken_as_resolved": "12%"}, "Young's modulus": {"bar": "missed, with an error in a change of 21% (23% among films), against a bar of 11% and 64% for predicting no change", "least_change_taken_as_resolved": "26%"}, "refractive index": {"bar": "missed, with an error in a change of 4.1% among films, against a bar of 3.5% and 19% for predicting no change", "least_change_taken_as_resolved": "7%"}, "dielectric constant κ": {"bar": "missed, with an error in a change of 37% (45% among films), against a bar of 15% and 90% for predicting no change", "least_change_taken_as_resolved": "57%"}, "mean bond length": {"bar": "missed, with an error in a change of 2.7% among films, against a bar of 2% and 22% for predicting no change", "least_change_taken_as_resolved": "4%"}, "mean coordination number": {"bar": "missed, with an error in a change of 13% (15% among films), against a bar of 10% and 69% for predicting no change", "least_change_taken_as_resolved": "17%"}}}, "atoms_in_the_cell": {"O": 56, "Sn": 13, "Zn": 30}, "density_g_per_cm3": 6.071, "youngs_modulus_gpa": 106.49, "mean_coordination": 4.651, "mean_bond_length_angstrom": 2.016, "formation_energy_ev_per_atom": -1.628, "static_dielectric_constant": 13.739, "refractive_index": 2.175, "bulk_modulus_gpa": 113.374, "shear_modulus_gpa": 39.633, "electronic_dielectric_constant": 4.4, "hse06_gap_between_levels_at_gamma_ev": 2.127, "failures": [], "structure_from_the_learned_potential": {"cubic_cell_side_angstrom": 10.647, "positions_angstrom": {"O": [[1.749, 8.431, 8.777], [1.988, 3.983, 9.462], [10.305, 6.184, 9.59], [0.379, 4.262, 3.922], [1.229, 9.922, 3.218], [1.966, 6.131, 7.372], [6.692, 0.456, 3.744], [4.808, 4.444, 0.216], [3.268, 5.839, 4.802], [2.999, 8.907, 6.054], [8.261, 4.584, 3.198], [9.968, 5.163, 6.516], [4.56, 6.403, 8.795], [10.339, 9.077, 0.856], [8.208, 7.704, 5.498], [6.649, 4.373, 8.638], [6.626, 10.06, 0.697], [3.872, 8.063, 3.189], [8.083, 3.476, 0.017], [6.69, 7.983, 2.981], [0.064, 4.192, 0.918], [10.593, 1.503, 5.52], [10.483, 1.132, 8.633], [0.437, 1.661, 2.335], [4.197, 0.135, 2.401], [8.671, 2.004, 3.197], [9.065, 9.137, 9.169], [4.983, 1.62, 9.769], [6.441, 8.834, 7.91], [7.369, 2.988, 5.789], [8.221, 10.317, 6.188], [2.539, 1.102, 7.73], [5.555, 8.86, 5.15], [9.009, 0.88, 0.543], [1.272, 7.042, 1.973], [3.134, 2.546, 1.666], [10.414, 8.932, 6.883], [4.323, 3.66, 7.336], [2.857, 0.907, 4.608], [7.399, 6.253, 0.333], [9.401, 6.83, 2.369], [9.156, 9.654, 3.43], [5.671, 5.521, 2.952], [7.388, 1.162, 8.594], [1.967, 0.702, 10.535], [2.922, 5.093, 2.113], [6.27, 2.709, 1.938], [4.982, 2.969, 4.123], [0.663, 7.365, 4.673], [4.254, 9.757, 8.815], [4.432, 7.787, 0.528], [5.85, 5.97, 5.938], [7.993, 6.633, 8.069], [5.236, 0.807, 6.302], [9.655, 3.732, 8.65], [1.493, 3.527, 6.733]], "Sn": [[8.371, 8.53, 7.42], [8.332, 5.174, 9.393], [9.969, 3.37, 2.515], [4.81, 0.907, 4.282], [0.594, 4.867, 8.106], [4.951, 6.935, 4.462], [7.502, 6.259, 2.327], [4.559, 3.897, 2.194], [1.448, 7.91, 6.669], [7.458, 9.289, 4.473], [8.92, 2.004, 9.522], [7.063, 3.058, 3.835], [0.006, 8.4, 2.806]], "Zn": [[1.861, 1.675, 6.056], [1.977, 3.892, 0.812], [6.063, 6.845, 7.656], [5.226, 9.103, 1.823], [0.037, 8.243, 9.656], [9.636, 6.489, 5.268], [7.33, 0.988, 1.741], [0.288, 0.338, 0.802], [3.16, 6.999, 1.684], [4.358, 1.765, 7.872], [1.505, 2.103, 9.047], [6.169, 3.123, 10.164], [3.071, 4.656, 6.242], [10.604, 6.115, 0.894], [3.893, 4.573, 9.011], [10.431, 3.493, 5.638], [5.512, 6.275, 10.527], [2.238, 1.106, 2.746], [2.762, 9.321, 4.182], [10.077, 0.256, 6.938], [3.84, 1.068, 0.555], [10.164, 0.626, 3.844], [3.651, 7.994, 9.349], [8.445, 9.551, 0.268], [7.157, 1.241, 6.674], [1.672, 5.728, 3.682], [4.814, 9.51, 6.897], [6.163, 4.198, 6.767], [2.366, 10.264, 8.937], [6.044, 10.44, 9.421]]}}, "structure_relaxed_by_dft": {"cubic_cell_side_angstrom": 10.637, "positions_angstrom": {"O": [[1.743, 8.416, 8.769], [1.987, 3.982, 9.455], [10.3, 6.177, 9.575], [0.357, 4.265, 3.908], [1.218, 9.918, 3.22], [1.968, 6.12, 7.37], [6.682, 0.455, 3.739], [4.814, 4.447, 0.224], [3.255, 5.847, 4.807], [3.006, 8.878, 6.052], [8.241, 4.583, 3.187], [9.958, 5.16, 6.511], [4.549, 6.388, 8.78], [10.321, 9.07, 0.853], [8.207, 7.691, 5.474], [6.655, 4.359, 8.642], [6.618, 10.048, 0.689], [3.868, 8.061, 3.184], [8.093, 3.489, 0.044], [6.691, 7.993, 2.963], [0.064, 4.178, 0.9], [10.578, 1.496, 5.523], [10.477, 1.134, 8.645], [0.436, 1.667, 2.332], [4.195, 0.138, 2.397], [8.658, 2.0, 3.21], [9.062, 9.138, 9.149], [4.984, 1.628, 9.76], [6.442, 8.832, 7.908], [7.371, 2.991, 5.785], [8.211, 10.305, 6.177], [2.534, 1.106, 7.736], [5.553, 8.848, 5.148], [8.99, 0.889, 0.548], [1.269, 7.046, 1.954], [3.14, 2.54, 1.666], [10.406, 8.926, 6.86], [4.33, 3.653, 7.333], [2.846, 0.9, 4.606], [7.404, 6.26, 0.328], [9.397, 6.812, 2.384], [9.14, 9.648, 3.412], [5.666, 5.524, 2.961], [7.383, 1.164, 8.587], [1.97, 0.694, 10.535], [2.914, 5.091, 2.116], [6.262, 2.708, 1.934], [4.972, 2.968, 4.122], [0.663, 7.36, 4.661], [4.246, 9.748, 8.811], [4.43, 7.783, 0.522], [5.85, 5.961, 5.933], [7.985, 6.629, 8.057], [5.232, 0.805, 6.292], [9.639, 3.725, 8.634], [1.497, 3.529, 6.716]], "Sn": [[8.37, 8.517, 7.402], [8.335, 5.178, 9.384], [9.942, 3.364, 2.494], [4.798, 0.907, 4.278], [0.598, 4.852, 8.094], [4.939, 6.932, 4.463], [7.492, 6.266, 2.323], [4.554, 3.9, 2.197], [1.442, 7.889, 6.657], [7.452, 9.284, 4.466], [8.909, 2.012, 9.52], [7.054, 3.059, 3.833], [0.0, 8.391, 2.801]], "Zn": [[1.858, 1.674, 6.057], [1.98, 3.883, 0.813], [6.048, 6.85, 7.649], [5.221, 9.092, 1.822], [0.039, 8.238, 9.662], [9.618, 6.454, 5.226], [7.318, 0.976, 1.748], [0.28, 0.348, 0.8], [3.159, 6.998, 1.683], [4.359, 1.761, 7.865], [1.508, 2.103, 9.059], [6.175, 3.116, 10.177], [3.084, 4.662, 6.25], [10.6, 6.1, 0.893], [3.902, 4.547, 9.02], [10.416, 3.485, 5.627], [5.516, 6.279, 10.507], [2.238, 1.096, 2.734], [2.75, 9.307, 4.182], [10.067, 0.259, 6.949], [3.846, 1.057, 0.548], [10.16, 0.622, 3.842], [3.637, 7.977, 9.336], [8.434, 9.543, 0.258], [7.152, 1.243, 6.669], [1.665, 5.721, 3.673], [4.802, 9.504, 6.895], [6.168, 4.199, 6.771], [2.356, 10.25, 8.929], [6.044, 10.41, 9.399]]}}, "run_times": ["r²SCAN response to a field in our DFT code, 4 runs (99 to 101 atoms): 29 to 32 s each on one H100."]}